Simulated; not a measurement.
{"series": "decomposition of an adsorbed fragment, as the top layers change (reaction: PH* → P* + H*; crystal: Si; face: (001)-2×1; cover of the other sites: none; site: neighbouring atoms of two dimers in one row, bridged)", "what_changes": "the top layers", "about": "These values are gathered from the members' own records, and the series may have further members that aren't given here. A pair of members is compared in the methods that have both. The methods disagree on it if two put it in opposite orders, each by more than any stated margin, and it's otherwise too close to tell if one is within that margin. Signs are counted likewise. A percentage is null where the mean size is within the margin. Agreement between methods doesn't show that they're right.", "quantities": [{"quantity": "the reaction energy, in eV", "methods_and_checks": ["Plane-wave PAW DFT on slabs in the DFT code, with no zero-point terms. A learned potential proposed the structures, r²SCAN+rVV10 converged them, and any other method is a single point on those. This sort of step missed our check against measurements. Against a barrier that we estimated from the measured lifetime of SiH₃ on Si(001) and an assumed prefactor, with zero-point terms added and the lowest of our mechanisms, r²SCAN+rVV10 was 0.34 eV too low (36% of its size). On the same structures the error was 0.34 eV (37%) in HSE06-D3(BJ), 0.53 eV (56%) in rev-vdW-DF2, 0.40 eV (43%) in RPBE. RPBE has no dispersion term, so can put a state that dispersion binds, as it does a large adsorbed molecule, far too high. The methods' agreement is therefore also counted without it."], "members": [{"member": "the crystal's own, bridging neighbouring atoms of two dimers in one row (Si and Si)", "note": "Its own record lists a doubt.", "r²SCAN+rVV10": -0.94, "HSE06-D3(BJ)": -0.82, "rev-vdW-DF2": -0.61, "RPBE": -0.58}, {"member": "with its top layer of Ge, bridging neighbouring atoms of two dimers in one row (Ge and Ge)", "note": "Its own record lists a doubt.", "r²SCAN+rVV10": -0.89, "HSE06-D3(BJ)": -0.84, "rev-vdW-DF2": -0.67, "RPBE": -0.71}], "agreement": {"margin": 0.03, "all methods but RPBE": {"on_each_member's_sign": {"agree": 2, "disagree": 0}, "on_each_pair's_order": {"agree": 0, "disagree": 1}}, "all methods": {"on_each_member's_sign": {"agree": 2, "disagree": 0}, "on_each_pair's_order": {"agree": 0, "disagree": 1}}, "HSE06-D3(BJ) against r²SCAN+rVV10": {"on_each_member's_sign": {"agree": 2, "disagree": 0}, "on_each_pair's_order": {"agree": 0, "disagree": 0, "too_close_to_tell": 1}, "mean_difference": 0.085, "mean_absolute_difference_as_percent_of_the_mean_size": 9.3, "mean_absolute_difference_in_changes_between_members_as_percent_of_their_mean_size": 140.0}, "rev-vdW-DF2 against r²SCAN+rVV10": {"on_each_member's_sign": {"agree": 2, "disagree": 0}, "on_each_pair's_order": {"agree": 0, "disagree": 1}, "mean_difference": 0.275, "mean_absolute_difference_as_percent_of_the_mean_size": 30.1, "mean_absolute_difference_in_changes_between_members_as_percent_of_their_mean_size": 220.0}, "RPBE against r²SCAN+rVV10": {"on_each_member's_sign": {"agree": 2, "disagree": 0}, "on_each_pair's_order": {"agree": 0, "disagree": 1}, "mean_difference": 0.27, "mean_absolute_difference_as_percent_of_the_mean_size": 29.5, "mean_absolute_difference_in_changes_between_members_as_percent_of_their_mean_size": 360.0}}}]}